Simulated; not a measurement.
{"series": "A molecule breaks one of a surface atom's bonds (the etchant: HCl; the proton's relay: none; the surface: Ge(110), with one H on each top Ge atom; the site: 1; the atom's end groups: F; the atom's bonds to the solid: 3; the kind of bond: one to the solid)", "what_changes": "the bond", "about": "These values are gathered from the members' own records, and the series may have further members that aren't given here. A pair of members is compared in the methods that have both. The methods disagree on it if two put it in opposite orders, each by more than any stated margin, and it's otherwise too close to tell if one is within that margin. Signs are counted likewise. A percentage is null where the mean size is within the margin. Agreement between methods doesn't show that they're right.", "quantities": [{"quantity": "the barrier from the lowest earlier minimum on the surface to the saddle, in eV", "methods_and_checks": ["Plane-wave PAW DFT on slabs in VASP 6.6.1, with no zero-point terms. A learned potential proposed the structures, r²SCAN+rVV10 converged them, and any other method is a single point on those. Where 17 saddles from the same search were set against experiments, mostly for small molecules on silicon and metals, r²SCAN+rVV10's energy from the gas was off by 0.38 eV on average (70% of their mean size), and too low in 16. Against seven measured activation energies of eliminations from silanes, halodisilanes and germanes in the gas, r²SCAN+rVV10 with zero-point terms was off by 0.18 eV on average (8%), and missed our mark on the changes between like reactions (0.28 eV off, or about 100% of their mean size). On those molecules ωB97M-V (7%) and CCSD(T) (5%) met our marks. The highest step of one atom's removal didn't predict the measured activation energies of eight whole etches of Si and SiO₂, and missed our mark. Three of those, all by halogens or their atoms, had a stage for which no path to a stable product was found, and the other five were off by 0.8 eV on average (about 80%). These checks, and any counts of repeated searches, are from calculations in our DFT code, another code. The quickest 26 of 28 steps that were searched afresh in both codes had the same sort of outcome, though in one a search found only a part of the path. Their r²SCAN+rVV10 barriers and other energies differed by a mean 0.018 eV (under 2%), and by at most 0.05 eV but for two reaction energies (0.13 and 0.28 eV), whose searches probably found different products. The other 2 weren't compared. RPBE has no dispersion term, so can put a state that dispersion binds, as it does a large adsorbed molecule, far too high. The methods' agreement is therefore also counted without it. A value “on a cluster” is a hybrid's on the slab, corrected to the named method on a cluster that is cut from it, and so isn't independent of that hybrid's."], "members": [{"member": "to *Ge (a back bond)", "r²SCAN+rVV10": 1.84, "HSE06-D3(BJ)": 1.89, "rev-vdW-DF2": 1.66, "RPBE": 1.95, "ωB97M-V on a cluster": 2.08}, {"member": "to *GeH (a chain bond)", "r²SCAN+rVV10": 1.91, "HSE06-D3(BJ)": 2.09, "rev-vdW-DF2": 1.79, "RPBE": 2.12, "ωB97M-V on a cluster": 2.32}], "agreement": {"margin": 0.03, "all methods but RPBE and ωB97M-V on a cluster": {"on_each_member's_sign": {"agree": 2, "disagree": 0}, "on_each_pair's_order": {"agree": 1, "disagree": 0}}, "all methods": {"on_each_member's_sign": {"agree": 2, "disagree": 0}, "on_each_pair's_order": {"agree": 1, "disagree": 0}}, "HSE06-D3(BJ) against r²SCAN+rVV10": {"on_each_member's_sign": {"agree": 2, "disagree": 0}, "on_each_pair's_order": {"agree": 1, "disagree": 0}, "mean_difference": 0.115, "mean_absolute_difference_as_percent_of_the_mean_size": 6.1, "mean_absolute_difference_in_changes_between_members_as_percent_of_their_mean_size": 185.7}, "rev-vdW-DF2 against r²SCAN+rVV10": {"on_each_member's_sign": {"agree": 2, "disagree": 0}, "on_each_pair's_order": {"agree": 1, "disagree": 0}, "mean_difference": -0.15, "mean_absolute_difference_as_percent_of_the_mean_size": 8.0, "mean_absolute_difference_in_changes_between_members_as_percent_of_their_mean_size": 85.7}, "RPBE against r²SCAN+rVV10": {"on_each_member's_sign": {"agree": 2, "disagree": 0}, "on_each_pair's_order": {"agree": 1, "disagree": 0}, "mean_difference": 0.16, "mean_absolute_difference_as_percent_of_the_mean_size": 8.5, "mean_absolute_difference_in_changes_between_members_as_percent_of_their_mean_size": 142.9}, "ωB97M-V on a cluster against r²SCAN+rVV10": {"on_each_member's_sign": {"agree": 2, "disagree": 0}, "on_each_pair's_order": {"agree": 1, "disagree": 0}, "mean_difference": 0.325, "mean_absolute_difference_as_percent_of_the_mean_size": 17.3, "mean_absolute_difference_in_changes_between_members_as_percent_of_their_mean_size": 242.9}}}, {"quantity": "the largest rise on the whole way from the reactants to the products, any desorption included, in eV", "methods_and_checks": ["Plane-wave PAW DFT on slabs in VASP 6.6.1, with no zero-point terms. A learned potential proposed the structures, r²SCAN+rVV10 converged them, and any other method is a single point on those. Where 17 saddles from the same search were set against experiments, mostly for small molecules on silicon and metals, r²SCAN+rVV10's energy from the gas was off by 0.38 eV on average (70% of their mean size), and too low in 16. Against seven measured activation energies of eliminations from silanes, halodisilanes and germanes in the gas, r²SCAN+rVV10 with zero-point terms was off by 0.18 eV on average (8%), and missed our mark on the changes between like reactions (0.28 eV off, or about 100% of their mean size). On those molecules ωB97M-V (7%) and CCSD(T) (5%) met our marks. The highest step of one atom's removal didn't predict the measured activation energies of eight whole etches of Si and SiO₂, and missed our mark. Three of those, all by halogens or their atoms, had a stage for which no path to a stable product was found, and the other five were off by 0.8 eV on average (about 80%). These checks, and any counts of repeated searches, are from calculations in our DFT code, another code. The quickest 26 of 28 steps that were searched afresh in both codes had the same sort of outcome, though in one a search found only a part of the path. Their r²SCAN+rVV10 barriers and other energies differed by a mean 0.018 eV (under 2%), and by at most 0.05 eV but for two reaction energies (0.13 and 0.28 eV), whose searches probably found different products. The other 2 weren't compared. RPBE has no dispersion term, so can put a state that dispersion binds, as it does a large adsorbed molecule, far too high. The methods' agreement is therefore also counted without it. A value “on a cluster” is a hybrid's on the slab, corrected to the named method on a cluster that is cut from it, and so isn't independent of that hybrid's."], "members": [{"member": "to *Ge (a back bond)", "r²SCAN+rVV10": 1.84, "HSE06-D3(BJ)": 1.89, "rev-vdW-DF2": 1.66, "RPBE": 1.95, "ωB97M-V on a cluster": 2.08}, {"member": "to *GeH (a chain bond)", "r²SCAN+rVV10": 1.91, "HSE06-D3(BJ)": 2.09, "rev-vdW-DF2": 1.79, "RPBE": 2.12, "ωB97M-V on a cluster": 2.32}], "agreement": {"margin": 0.03, "all methods but RPBE and ωB97M-V on a cluster": {"on_each_member's_sign": {"agree": 2, "disagree": 0}, "on_each_pair's_order": {"agree": 1, "disagree": 0}}, "all methods": {"on_each_member's_sign": {"agree": 2, "disagree": 0}, "on_each_pair's_order": {"agree": 1, "disagree": 0}}, "HSE06-D3(BJ) against r²SCAN+rVV10": {"on_each_member's_sign": {"agree": 2, "disagree": 0}, "on_each_pair's_order": {"agree": 1, "disagree": 0}, "mean_difference": 0.115, "mean_absolute_difference_as_percent_of_the_mean_size": 6.1, "mean_absolute_difference_in_changes_between_members_as_percent_of_their_mean_size": 185.7}, "rev-vdW-DF2 against r²SCAN+rVV10": {"on_each_member's_sign": {"agree": 2, "disagree": 0}, "on_each_pair's_order": {"agree": 1, "disagree": 0}, "mean_difference": -0.15, "mean_absolute_difference_as_percent_of_the_mean_size": 8.0, "mean_absolute_difference_in_changes_between_members_as_percent_of_their_mean_size": 85.7}, "RPBE against r²SCAN+rVV10": {"on_each_member's_sign": {"agree": 2, "disagree": 0}, "on_each_pair's_order": {"agree": 1, "disagree": 0}, "mean_difference": 0.16, "mean_absolute_difference_as_percent_of_the_mean_size": 8.5, "mean_absolute_difference_in_changes_between_members_as_percent_of_their_mean_size": 142.9}, "ωB97M-V on a cluster against r²SCAN+rVV10": {"on_each_member's_sign": {"agree": 2, "disagree": 0}, "on_each_pair's_order": {"agree": 1, "disagree": 0}, "mean_difference": 0.325, "mean_absolute_difference_as_percent_of_the_mean_size": 17.3, "mean_absolute_difference_in_changes_between_members_as_percent_of_their_mean_size": 242.9}}}, {"quantity": "the saddle's energy from the gas, in eV", "methods_and_checks": ["Plane-wave PAW DFT on slabs in VASP 6.6.1, with no zero-point terms. A learned potential proposed the structures, r²SCAN+rVV10 converged them, and any other method is a single point on those. Where 17 saddles from the same search were set against experiments, mostly for small molecules on silicon and metals, r²SCAN+rVV10's energy from the gas was off by 0.38 eV on average (70% of their mean size), and too low in 16. Against seven measured activation energies of eliminations from silanes, halodisilanes and germanes in the gas, r²SCAN+rVV10 with zero-point terms was off by 0.18 eV on average (8%), and missed our mark on the changes between like reactions (0.28 eV off, or about 100% of their mean size). On those molecules ωB97M-V (7%) and CCSD(T) (5%) met our marks. The highest step of one atom's removal didn't predict the measured activation energies of eight whole etches of Si and SiO₂, and missed our mark. Three of those, all by halogens or their atoms, had a stage for which no path to a stable product was found, and the other five were off by 0.8 eV on average (about 80%). These checks, and any counts of repeated searches, are from calculations in our DFT code, another code. The quickest 26 of 28 steps that were searched afresh in both codes had the same sort of outcome, though in one a search found only a part of the path. Their r²SCAN+rVV10 barriers and other energies differed by a mean 0.018 eV (under 2%), and by at most 0.05 eV but for two reaction energies (0.13 and 0.28 eV), whose searches probably found different products. The other 2 weren't compared. RPBE has no dispersion term, so can put a state that dispersion binds, as it does a large adsorbed molecule, far too high. The methods' agreement is therefore also counted without it. A value “on a cluster” is a hybrid's on the slab, corrected to the named method on a cluster that is cut from it, and so isn't independent of that hybrid's."], "members": [{"member": "to *Ge (a back bond)", "r²SCAN+rVV10": 1.52, "HSE06-D3(BJ)": 1.55, "rev-vdW-DF2": 1.35, "RPBE": 1.89, "ωB97M-V on a cluster": 1.77}, {"member": "to *GeH (a chain bond)", "r²SCAN+rVV10": 1.57, "HSE06-D3(BJ)": 1.75, "rev-vdW-DF2": 1.47, "RPBE": 2.03, "ωB97M-V on a cluster": 2.01}], "agreement": {"margin": 0.03, "all methods but RPBE and ωB97M-V on a cluster": {"on_each_member's_sign": {"agree": 2, "disagree": 0}, "on_each_pair's_order": {"agree": 1, "disagree": 0}}, "all methods": {"on_each_member's_sign": {"agree": 2, "disagree": 0}, "on_each_pair's_order": {"agree": 1, "disagree": 0}}, "HSE06-D3(BJ) against r²SCAN+rVV10": {"on_each_member's_sign": {"agree": 2, "disagree": 0}, "on_each_pair's_order": {"agree": 1, "disagree": 0}, "mean_difference": 0.105, "mean_absolute_difference_as_percent_of_the_mean_size": 6.8, "mean_absolute_difference_in_changes_between_members_as_percent_of_their_mean_size": 300.0}, "rev-vdW-DF2 against r²SCAN+rVV10": {"on_each_member's_sign": {"agree": 2, "disagree": 0}, "on_each_pair's_order": {"agree": 1, "disagree": 0}, "mean_difference": -0.135, "mean_absolute_difference_as_percent_of_the_mean_size": 8.7, "mean_absolute_difference_in_changes_between_members_as_percent_of_their_mean_size": 140.0}, "RPBE against r²SCAN+rVV10": {"on_each_member's_sign": {"agree": 2, "disagree": 0}, "on_each_pair's_order": {"agree": 1, "disagree": 0}, "mean_difference": 0.415, "mean_absolute_difference_as_percent_of_the_mean_size": 26.9, "mean_absolute_difference_in_changes_between_members_as_percent_of_their_mean_size": 180.0}, "ωB97M-V on a cluster against r²SCAN+rVV10": {"on_each_member's_sign": {"agree": 2, "disagree": 0}, "on_each_pair's_order": {"agree": 1, "disagree": 0}, "mean_difference": 0.345, "mean_absolute_difference_as_percent_of_the_mean_size": 22.3, "mean_absolute_difference_in_changes_between_members_as_percent_of_their_mean_size": 380.0}}}, {"quantity": "the adsorption energy, in eV", "methods_and_checks": ["Plane-wave PAW DFT on slabs in VASP 6.6.1, with no zero-point terms. A learned potential proposed the structures, r²SCAN+rVV10 converged them, and any other method is a single point on those. Where 17 saddles from the same search were set against experiments, mostly for small molecules on silicon and metals, r²SCAN+rVV10's energy from the gas was off by 0.38 eV on average (70% of their mean size), and too low in 16. Against seven measured activation energies of eliminations from silanes, halodisilanes and germanes in the gas, r²SCAN+rVV10 with zero-point terms was off by 0.18 eV on average (8%), and missed our mark on the changes between like reactions (0.28 eV off, or about 100% of their mean size). On those molecules ωB97M-V (7%) and CCSD(T) (5%) met our marks. The highest step of one atom's removal didn't predict the measured activation energies of eight whole etches of Si and SiO₂, and missed our mark. Three of those, all by halogens or their atoms, had a stage for which no path to a stable product was found, and the other five were off by 0.8 eV on average (about 80%). These checks, and any counts of repeated searches, are from calculations in our DFT code, another code. The quickest 26 of 28 steps that were searched afresh in both codes had the same sort of outcome, though in one a search found only a part of the path. Their r²SCAN+rVV10 barriers and other energies differed by a mean 0.018 eV (under 2%), and by at most 0.05 eV but for two reaction energies (0.13 and 0.28 eV), whose searches probably found different products. The other 2 weren't compared. RPBE has no dispersion term, so can put a state that dispersion binds, as it does a large adsorbed molecule, far too high. The methods' agreement is therefore also counted without it. A value “on a cluster” is a hybrid's on the slab, corrected to the named method on a cluster that is cut from it, and so isn't independent of that hybrid's."], "members": [{"member": "to *Ge (a back bond)", "r²SCAN+rVV10": -0.32, "HSE06-D3(BJ)": -0.34, "rev-vdW-DF2": -0.31, "RPBE": -0.06, "ωB97M-V on a cluster": -0.31}, {"member": "to *GeH (a chain bond)", "r²SCAN+rVV10": -0.34, "HSE06-D3(BJ)": -0.34, "rev-vdW-DF2": -0.32, "RPBE": -0.09, "ωB97M-V on a cluster": -0.31}], "agreement": {"margin": 0.03, "all methods but RPBE and ωB97M-V on a cluster": {"on_each_member's_sign": {"agree": 2, "disagree": 0}, "on_each_pair's_order": {"agree": 0, "disagree": 0, "too_close_to_tell": 1}}, "all methods": {"on_each_member's_sign": {"agree": 2, "disagree": 0}, "on_each_pair's_order": {"agree": 0, "disagree": 0, "too_close_to_tell": 1}}, "HSE06-D3(BJ) against r²SCAN+rVV10": {"on_each_member's_sign": {"agree": 2, "disagree": 0}, "on_each_pair's_order": {"agree": 0, "disagree": 0, "too_close_to_tell": 1}, "mean_difference": -0.01, "mean_absolute_difference_as_percent_of_the_mean_size": 3.0, "mean_absolute_difference_in_changes_between_members_as_percent_of_their_mean_size": null}, "rev-vdW-DF2 against r²SCAN+rVV10": {"on_each_member's_sign": {"agree": 2, "disagree": 0}, "on_each_pair's_order": {"agree": 0, "disagree": 0, "too_close_to_tell": 1}, "mean_difference": 0.015, "mean_absolute_difference_as_percent_of_the_mean_size": 4.5, "mean_absolute_difference_in_changes_between_members_as_percent_of_their_mean_size": null}, "RPBE against r²SCAN+rVV10": {"on_each_member's_sign": {"agree": 2, "disagree": 0}, "on_each_pair's_order": {"agree": 0, "disagree": 0, "too_close_to_tell": 1}, "mean_difference": 0.255, "mean_absolute_difference_as_percent_of_the_mean_size": 77.3, "mean_absolute_difference_in_changes_between_members_as_percent_of_their_mean_size": null}, "ωB97M-V on a cluster against r²SCAN+rVV10": {"on_each_member's_sign": {"agree": 2, "disagree": 0}, "on_each_pair's_order": {"agree": 0, "disagree": 0, "too_close_to_tell": 1}, "mean_difference": 0.02, "mean_absolute_difference_as_percent_of_the_mean_size": 6.1, "mean_absolute_difference_in_changes_between_members_as_percent_of_their_mean_size": null}}}, {"quantity": "the reaction energy, in eV", "methods_and_checks": ["Plane-wave PAW DFT on slabs in VASP 6.6.1, with no zero-point terms. A learned potential proposed the structures, r²SCAN+rVV10 converged them, and any other method is a single point on those. Where 17 saddles from the same search were set against experiments, mostly for small molecules on silicon and metals, r²SCAN+rVV10's energy from the gas was off by 0.38 eV on average (70% of their mean size), and too low in 16. Against seven measured activation energies of eliminations from silanes, halodisilanes and germanes in the gas, r²SCAN+rVV10 with zero-point terms was off by 0.18 eV on average (8%), and missed our mark on the changes between like reactions (0.28 eV off, or about 100% of their mean size). On those molecules ωB97M-V (7%) and CCSD(T) (5%) met our marks. The highest step of one atom's removal didn't predict the measured activation energies of eight whole etches of Si and SiO₂, and missed our mark. Three of those, all by halogens or their atoms, had a stage for which no path to a stable product was found, and the other five were off by 0.8 eV on average (about 80%). These checks, and any counts of repeated searches, are from calculations in our DFT code, another code. The quickest 26 of 28 steps that were searched afresh in both codes had the same sort of outcome, though in one a search found only a part of the path. Their r²SCAN+rVV10 barriers and other energies differed by a mean 0.018 eV (under 2%), and by at most 0.05 eV but for two reaction energies (0.13 and 0.28 eV), whose searches probably found different products. The other 2 weren't compared. RPBE has no dispersion term, so can put a state that dispersion binds, as it does a large adsorbed molecule, far too high. The methods' agreement is therefore also counted without it. A value “on a cluster” is a hybrid's on the slab, corrected to the named method on a cluster that is cut from it, and so isn't independent of that hybrid's."], "members": [{"member": "to *Ge (a back bond)", "r²SCAN+rVV10": -0.24, "HSE06-D3(BJ)": -0.18, "rev-vdW-DF2": -0.22, "RPBE": 0.13, "ωB97M-V on a cluster": -0.23}, {"member": "to *GeH (a chain bond)", "r²SCAN+rVV10": 0.28, "HSE06-D3(BJ)": 0.35, "rev-vdW-DF2": 0.36, "RPBE": 1.02, "ωB97M-V on a cluster": 0.33}], "agreement": {"margin": 0.03, "all methods but RPBE and ωB97M-V on a cluster": {"on_each_member's_sign": {"agree": 2, "disagree": 0}, "on_each_pair's_order": {"agree": 1, "disagree": 0}}, "all methods": {"on_each_member's_sign": {"agree": 1, "disagree": 1}, "on_each_pair's_order": {"agree": 1, "disagree": 0}}, "HSE06-D3(BJ) against r²SCAN+rVV10": {"on_each_member's_sign": {"agree": 2, "disagree": 0}, "on_each_pair's_order": {"agree": 1, "disagree": 0}, "mean_difference": 0.065, "mean_absolute_difference_as_percent_of_the_mean_size": 25.0, "mean_absolute_difference_in_changes_between_members_as_percent_of_their_mean_size": 1.9}, "rev-vdW-DF2 against r²SCAN+rVV10": {"on_each_member's_sign": {"agree": 2, "disagree": 0}, "on_each_pair's_order": {"agree": 1, "disagree": 0}, "mean_difference": 0.05, "mean_absolute_difference_as_percent_of_the_mean_size": 19.2, "mean_absolute_difference_in_changes_between_members_as_percent_of_their_mean_size": 11.5}, "RPBE against r²SCAN+rVV10": {"on_each_member's_sign": {"agree": 1, "disagree": 1}, "on_each_pair's_order": {"agree": 1, "disagree": 0}, "mean_difference": 0.555, "mean_absolute_difference_as_percent_of_the_mean_size": 213.5, "mean_absolute_difference_in_changes_between_members_as_percent_of_their_mean_size": 71.2}, "ωB97M-V on a cluster against r²SCAN+rVV10": {"on_each_member's_sign": {"agree": 2, "disagree": 0}, "on_each_pair's_order": {"agree": 1, "disagree": 0}, "mean_difference": 0.03, "mean_absolute_difference_as_percent_of_the_mean_size": 11.5, "mean_absolute_difference_in_changes_between_members_as_percent_of_their_mean_size": 7.7}}}]}